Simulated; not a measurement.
{"formula": "K2GeF6", "space_group": "P-3m1", "property": "electric field gradients and quadrupole couplings", "method": {"name": "r²SCAN", "program": "dft", "known_error": "In our tests on 74 crystals, 83 quadrupole couplings of various elements lay typically 10% from the measured ones, and within 25% four times in five, though small ones can be far off."}, "notes": ["The gradients are for atoms at rest. Vzz is the tensor's principal value of largest size. A coupling is the size of eQVzz/h, for the isotope's tabulated quadrupole moment Q (Stone, IAEA, INDC(NDS)-0833, 2021).", "The remaining notes are on the crystal's structure and ground state.", "The gap of a halide in r²SCAN is typically 25 to 35% too narrow, by our tests."], "structure": {"cell": {"a": 5.61, "c": 4.614}, "sites": [["K", "2d", "1/3", "2/3", 0.2991], ["Ge", "1a", 0, 0, 0], ["F", "6i", 0.1539, 0.8461, 0.7805]], "relaxed_in": "r²SCAN", "starting_structure": "a measured one from the Crystallography Open Database"}, "values": {"sites": {"K": {"Vzz_1e21_V_per_m2": 0.37, "asymmetry": 0.0, "Vzz_axis": "along c", "isotope": "39K", "quadrupole_coupling_size_MHz": 0.541, "highest_NQR_line_MHz": 0.27}, "Ge": {"Vzz_1e21_V_per_m2": 0.96, "asymmetry": 0.0, "isotope": "73Ge", "quadrupole_coupling_size_MHz": 4.56, "highest_NQR_line_MHz": 0.76}, "F": {"Vzz_1e21_V_per_m2": 13.2, "asymmetry": 0.1}}}, "ground_state": {"method": "r²SCAN", "program": "dft", "energy_above_hull_meV_per_atom": 0, "magnetic_order": "none"}, "run_times": {"this_property": ["r²SCAN single point with electric field gradients (9 atoms, 384 k-points): 6 s on 4 vCPUs (AMD EPYC)."]}}